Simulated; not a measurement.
{"formula": "LaNi2Sn2", "space_group": "P4/nmm", "property": "surface energy and work function", "of": {"face": "(0 0 1)", "terminations": ["Ni, with 2 Sn at 1.29 Å beneath it as cut", "La, with Sn at 1.18 Å beneath it as cut"]}, "method": {"name": "r²SCAN on a slab", "program": "dft", "known_error": "In our r²SCAN tests, work functions were 0.2 eV too low on average and up to 0.7 (37 faces of 16 crystals), and five elements' mean surface energies within 21% of measurement; compounds' are untested."}, "notes": ["The slab has no spin, so any moment that Ni would take up at the face is left out.", "The surface stress is rough: in our test on one face of a metal, it went from 0.8 to 1.9 N/m with the mesh and the thickness.", "The cut breaks 20.0 La–Ni (3.44 Å), 20.0 La–Sn (3.46 Å) and 5.0 Ni–Sn (2.54 Å) bonds per nm², for the two new faces together.", "The slab's two sides differ, so its energy and stress are their means, and any pair of numbers is in the order of the terminations.", "The slab is bare and stoichiometric. A learned potential (PET-OMat) chose its cut and starting positions, from which r²SCAN relaxed it, with its middle held. A reconstruction may have been missed, and no other thickness was tried.", "The values leave out spin–orbit coupling."], "structure": {"origin_choice": 2, "cell": {"a": 4.469, "c": 10.17}, "sites": [["La", "2c", 0.25, 0.25, 0.2396], ["Ni", "2a", 0.75, 0.25, 0], ["Ni", "2c", 0.25, 0.25, 0.6266], ["Sn", "2b", 0.75, 0.25, 0.5], ["Sn", "2c", 0.25, 0.25, 0.8767]], "relaxed_in": "r²SCAN", "starting_structure": "a calculated one from the Materials Project", "slab": {"atoms": 20, "thickness_A": 20.3, "surface_cell": {"a": 4.47, "b": 4.47, "gamma": 90.0}}}, "values": {"mean_surface_energy_J_per_m2": 1.26, "work_function_eV": [4.46, 2.15], "mean_tensile_surface_stress_averaged_over_directions_N_per_m": -0.2, "outer_atoms_move_out_from_slab_middle_A": [{"Ni": -0.12}, {"La": -0.37}]}, "ground_state": {"method": "r²SCAN", "program": "dft", "energy_above_hull_meV_per_atom": 0, "magnetic_order": "none"}, "run_times": {"this_property": ["The learned potential PET-OMat, first guess at the structure, which DFT may not use (10 atoms): 12 s on 4 vCPUs (AMD EPYC).", "The learned potential PET-OMat, screening and relaxations of candidate slabs, 3 runs (at most 112 atoms): from 48 s (1 face) to 3.8 min (13 faces) on 16 vCPUs, summing to 5.8 min.", "r²SCAN relaxation in a fixed cell, 3 runs (cell with vacuum): from 23 s (20 atoms, 81 k-points, 4 steps) to 81 s (30 atoms, 36 k-points, 5 steps) on 16 vCPUs (AMD EPYC), summing to 2.6 min.", "r²SCAN single point, 6 runs: from 16 s (10 atoms, 1,183 k-points) to 52 s (30 atoms, 65 k-points, cell with vacuum) on 16 vCPUs (AMD EPYC), summing to 3.5 min.", "Together these used 3.2 vCPU-hours.", "These runs were for 3 cuts of its faces together."]}}